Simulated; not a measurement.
{"step": "Mo(CH2CHCH2)* + O* → Mo(CH2CCH2)* + OH*", "face": "Mo(111)", "about": "Part of a network of reactions for the thermal atomic layer deposition of Mo on itself. The slab was cut from the crystal at rev-vdW-DF2's lattice (a = 3.149 Å), and is 9.7 Å thick, with its lowest 50% of atoms held. In rev-vdW-DF2 its surface energy is 8% above that of the lowest face that was tried, (110). In rev-vdW-DF2's tests of this slab with Cl, CO and an adatom, a finer k-mesh than the energies' moved an energy of adsorption by up to 0.03 eV (1.5%), a wider cell (where the site was the same) by 0.010 eV (0.6%), and more held layers by 0.06 eV (3.7%), where the percentages are of those energies' mean size.", "method": "Plane-wave PAW DFT in our DFT code. rev-vdW-DF2 made the structures and vibrations, from starts that learned potentials proposed, and r²SCAN+rVV10, optB88-vdW and RPBE are single points on those structures. optB88-vdW is close kin to rev-vdW-DF2, so their agreement shows little, and RPBE has no dispersion, so it binds large fragments too weakly. A star marks what is adsorbed. Each fragment is alone in its cell on a clean face, where a film that grows is crowded and rough. Energies are electronic, with no zero-point energy unless they say so. The slab is Mo84, with its lowest 42 atoms held, in a cell of 1.20 nm² by 27.5 Å, with a dipole correction. Its k-mesh is 2×2 shifted for structures and 3×3 shifted for energies, which are extrapolated from a Gaussian smearing of 0.2 eV. Each energy had a search for lower electronic states. rev-vdW-DF2's also tested for a magnet, and the other methods have spin only where it found one. Wavenumbers are with the slab held still, so by the reduced mass the stretch of a bond to one of its atoms is too low, by up to about half where that atom is much the lighter. Reactants and products are each at their lowest found, and apart, from runs that aren't among those timed here. Atoms count as bonded within 1.22 times the sum of their covalent radii plus 0.1 Å, and hollows of different stacking aren't told apart.", "search": "The learned potential PET-MAD began 18 scans and 40 guesses with the bonds half made, and refined the lowest, which it also tried at 24 other places. Another learned potential climbed from 32 copies of the lowest tops. DFT tried 3 of the lowest paths, and a lower one may exist. Moves between sites and conformers are taken to be faster than the step. One calculator jumped between all these structures, which is the likely cause of any warning on its trajectory's energy.", "known_errors": ["Against 15 barriers of small molecules on Ru, Rh, Ir and NiAl, derived from measurements (three are those of functionals that match molecular beams, one of them RPBE), the mean absolute error was 0.41 eV (46% of the mean size) in rev-vdW-DF2, 0.50 (55%) in r²SCAN+rVV10, 0.35 (39%) in optB88-vdW and 0.16 (18%) in RPBE. On average rev-vdW-DF2 put the 7 from the gas 0.56 eV (77%) too low, the 5 splittings on the surface 0.29 eV (31%) too low and the 3 recombinations 0.28 eV (22%) too high. In rev-vdW-DF2, 29 differences between them of over 0.2 eV (0.87 on average) were 58% off, and 86% had the right sign. So rev-vdW-DF2 missed our pass mark (0.2 eV and 25%, with differences under 50% off and 85% right in sign). RPBE met it. Trends between faces are barely tested. No measured case had a halogen, a precursor or a large ligand, or was on Mo or a silicide.", "In all 26 whole reactions that were checked against tabulated enthalpies (of metal halides, carbonyls and RuO₄), all four methods put the way from the gaseous precursor to the film too far uphill, by a mean 1.6 to 1.9 eV a molecule (47% to 57% of the mean size). Their spread doesn't show this error, and how it's shared among the steps is unknown.", "A random 162 steps were searched again on PET-MAD alone, about three times as hard and from another seed. In rev-vdW-DF2 its top was over 0.1 eV lower (about 14% of a typical barrier) in 24, and that much higher in 11. Only 10 of the lower ones were converged saddles that lead to the products, and those were at most 0.5 eV lower.", "As a test of the program alone, VASP made r²SCAN+rVV10 single points on the same structures for 1099 steps of smaller fragments without spin. Its barriers differed from our DFT code's by a mean 0.004 eV (0.6% of their mean size), and by at most 0.03."], "outcome": "The top is a saddle that was converged on DFT's forces, with a negative curvature along its mode. DFT relaxations from its two sides gave the structures before and after it. Those could stop at 0.05 eV/Å, so either may be a shelf and no true minimum.", "top_above_the_reactants_eV": {"rev-vdW-DF2": 1.26, "r²SCAN+rVV10": 1.36, "optB88-vdW": 1.32, "RPBE": 1.16, "range": "0.20 eV, 16% of their mean size (0.10 eV without RPBE)"}, "reaction_energy_eV": {"rev-vdW-DF2": 0.58, "r²SCAN+rVV10": 0.52, "optB88-vdW": 0.62, "RPBE": 0.55, "range": "0.10 eV, 18% of their mean size (0.10 eV without RPBE)", "signs": "agree"}, "rates": {"about": "By transition-state theory, at kT/h over the highest in free energy of the top and the two sides, with no tunnelling, diffusion or count of equivalent paths. Where two fragments meet, a constant is per site, and is to be multiplied by both coverages. The adsorbate's atoms vibrate harmonically on a rigid slab, with imaginary modes and those under 50 cm⁻¹ raised to that, which understates the entropy of what is loosely bound.", "°C": [200, 300, 400], "forward": {"rev-vdW-DF2_zero_point_change_to_the_top_eV": -0.17, "rev-vdW-DF2_prefactor_over_the_top_at_300_°C_per_s": "3.6e+12", "log10_rate_constant_per_s": {"rev-vdW-DF2": [0.9, 3.0, 4.4], "r²SCAN+rVV10": [-0.2, 2.0, 3.6], "optB88-vdW": [0.3, 2.4, 4.0], "RPBE": [2.0, 3.8, 5.2], "range": [2.2, 1.8, 1.6], "range_without_RPBE": [1.1, 1.0, 0.8]}}, "backward": {"rev-vdW-DF2_zero_point_change_to_the_top_eV": -0.14, "rev-vdW-DF2_prefactor_over_the_top_at_300_°C_per_s": "3.8e+12", "log10_rate_constant_per_s": {"rev-vdW-DF2": [6.8, 7.8, 8.5], "r²SCAN+rVV10": [5.1, 6.4, 7.3], "optB88-vdW": [6.6, 7.6, 8.4], "RPBE": [7.6, 8.4, 9.1], "range": [2.5, 2.0, 1.8], "range_without_RPBE": [1.7, 1.4, 1.2]}}}, "in_rev-vdW-DF2": {"apart": {"Mo(CH2CHCH2)*": "Mo to 7 Mo; C to 1 Mo (×2)", "O*": "O to 4 Mo", "Mo(CH2CCH2)*": "Mo to 7 Mo; C to 1 Mo (×3); H to 1 Mo (×2)", "OH*": "O to 2 Mo"}, "along_the_path": {"before": {"eV_against_the_top_on_the_structures_mesh": -0.62, "parting_C5–H6_Å": 1.1, "forming_H6–O10_Å": 2.19, "bonded": "Mo to 7 Mo; C to 1 Mo (×2); O to 1 Mo"}, "top": {"eV_against_the_top_on_the_structures_mesh": 0.0, "parting_C5–H6_Å": 1.37, "forming_H6–O10_Å": 1.26, "bonded": "Mo to 7 Mo; C to 1 Mo (×3); O to 1 Mo"}, "after": {"eV_against_the_top_on_the_structures_mesh": -0.49, "parting_C5–H6_Å": 2.41, "forming_H6–O10_Å": 0.98, "bonded": "Mo to 7 Mo; C to 1 Mo (×3); H to 1 Mo (×2); O to 1 Mo"}}, "at_the_top": {"bonds_to_the_slab_Å": {"Mo1–Mo(s)": [2.44, 2.69, 2.7, 2.83, 2.87, 3.12, 3.13], "C2–Mo(s)": [2.4], "C5–Mo(s)": [2.37], "C7–Mo(s)": [2.4], "O10–Mo(s)": [1.8]}, "own_bonds_Å": {"Mo1–C2": 2.29, "Mo1–C5": 2.23, "C2–C5": 1.45, "C5–H6": 1.37, "Mo1–C7": 2.29, "C5–C7": 1.45, "H6–O10": 1.26}, "bader_charge_e": -1.26, "bader_charges_e": {"Mo1": 0.37, "C2": -0.36, "C5": -0.43, "C7": -0.36, "O10": -0.96}, "work_function_eV": {"clean": 4.27, "with_it": 4.39}, "d_band_centre_of_the_bonded_atoms_when_clean_eV": -0.16, "largest_move_of_a_slab_atom_Å": 0.23, "wavenumbers_cm-1": "1292i 126 135 149 204 209 227 230 299 366 379 433 572 623 678 766 891 916 934 957 1052 1058 1151 1232 1378 1379 2711 2715 2959 2961", "structure_Å": "Mo1 0.00 0.00 0.90; C2 1.64 -0.95 2.19; H3 1.54 -0.43 3.16; H4 2.71 -1.27 2.03; C5 0.67 -1.94 1.77; H6 1.11 -3.23 1.82; C7 -0.71 -1.76 2.19; H8 -1.36 -2.67 2.03; H9 -0.95 -1.30 3.16; O10 1.51 -4.41 2.00; Mo(s) -0.04 0.13 -1.54; Mo(s) 0.80 -2.33 -0.57; Mo(s) 1.64 2.13 -0.68; Mo(s) -2.60 0.67 -0.69; Mo(s) 2.57 -0.19 0.11; Mo(s) -1.91 -1.73 0.11; Mo(s) -0.89 2.55 0.06; Mo(s) 1.62 -4.73 0.23"}}, "run_times": ["a search for a fragment's poses with the learned potential PET-MAD (93 atoms): 588 s on 16 vCPUs (Intel Xeon).", "a search for a step's saddles with the learned potential PET-MAD (94 atoms): 1,539 s on 16 vCPUs (AMD EPYC).", "rev-vdW-DF2 search for a saddle and its ends in our DFT code, with the learned potential PET-MAD choosing the steps, 2 runs (94 atoms): 1,002 to 1,216 s each on 16 vCPUs (AMD EPYC).", "rev-vdW-DF2 relaxation of a slab in our DFT code (84 atoms): 71 s on 16 vCPUs (Intel Xeon).", "rev-vdW-DF2 single point on a slab in our DFT code, with a search for lower electronic states, 3 runs (84 to 94 atoms): 73 to 595 s each on 16 vCPUs (AMD EPYC, Intel Xeon).", "r²SCAN+rVV10 single point on a slab in our DFT code, with a search for lower electronic states, 2 runs (84 to 94 atoms): 220 to 265 s each on 16 vCPUs (AMD EPYC).", "optB88-vdW single point on a slab in our DFT code, with a search for lower electronic states, 2 runs (84 to 94 atoms): 70 to 82 s each on 16 vCPUs (AMD EPYC).", "RPBE single point on a slab in our DFT code, with a search for lower electronic states, 2 runs (84 to 94 atoms): 72 to 80 s each on 16 vCPUs (AMD EPYC).", "searches for saddles and their ends with a learned potential, and not DFT (94 atoms): 28 s on one shared H100.", "rev-vdW-DF2 force constants of an adsorbate by finite differences in our DFT code, 2 runs (94 atoms): 747 to 3,483 s each on 16 vCPUs (AMD EPYC, Intel Xeon)."]}